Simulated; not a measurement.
{"formula": "Ge", "space_group": "P6_3/mmc", "property": "point defect", "of": {"defect": "B on Ge's site"}, "method": {"name": "r²SCAN supercell at one k-point, searched from several starting structures in PBEsol, corrected for its size, and set against HSE06's band edges", "program": "VASP 6.6.1, with our DFT code for the band edges and the permittivity, and pydefect 0.10.1 for the correction", "known_error": "Twenty-four acceptors' levels were 0.26 eV from measured ones on average, and mostly too deep; formation energies were 0.5 eV off for Schottky and Frenkel pairs, nearly all in halides, and a like calculation of neutral oxygen vacancies was 0.8 eV off; those tests had no host whose gap r²SCAN closes."}, "notes": ["Only the nearest neighbours are listed, so longer bonds may be left out."], "caution": "Some of these results are doubtful; see the notes after them.", "values": {"host_band_gap_eV": 0.39, "stable_charges": [0, -1], "transition_levels": [{"charges": "0/-1", "above_valence_band_eV": 0.02, "below_conduction_band_eV": 0.37, "kind": "shallow acceptor"}], "formation_energy_with_fermi_level_at_valence_band_top_eV": {"0": 0.87, "-1": 0.89}, "formation_energy_with_fermi_level_in_mid_gap_eV": 0.69, "growth_for_these_energies": {"favours_the_defect": "most", "chemical_potentials_from_elements_at_0_K_eV": {"B": -0.02, "Ge": 0.0}, "in_equilibrium_with": ["the phases into which the crystal would decompose, in its place", "solid GeB₃ (structure by analogy)"]}}, "measured": ["Measured on Ge (phase not stated): defect level above the valence band 0.0104 eV (for B, 50 to 300 K, acceptor, electrical measurements).", "Measured on Ge (Fd-3m): defect level above the valence band 0.01 eV (for B, acceptor, substitutional)."], "structure": {"cell": {"a": 3.996, "c": 6.603}, "sites": [["Ge", "4f", "1/3", "2/3", 0.063]], "relaxed_in": "r²SCAN", "starting_structure": "a calculated one from the Materials Project"}, "ground_state": {"method": "r²SCAN", "program": "our DFT code", "energy_above_hull_meV_per_atom": 16, "magnetic_order": "none"}, "notes_on_the_results": {"notes": ["Charges from +1 to −1 were calculated, in a supercell of 48 atoms whose images lie 10.4 Å apart. There, at one mean-value k-point, away from Γ, VASP relaxed six defect structures with PBEsol, and then, with r²SCAN, the best at each charge that the defect held. A relaxation stops, often at its first step in the second functional, once it is predicted to gain under 4 meV more in the first or 8 meV in the second, and that gain is counted. One that runs out of steps may have up to 50 meV left. The size correction (after Kumagai and Oba) uses a static permittivity of 13.9 to 15.6 by axis, from our DFT code's perturbation theory with r²SCAN. That functional gives this crystal a direct gap of only 0.10 eV, so the permittivity is a rough one, from a coarse k-mesh that avoids the points of high symmetry.", "Aligned by the mean electrostatic potential, HSE06's valence-band top lies 0.11 eV below r²SCAN's, and its conduction-band bottom 0.17 eV above r²SCAN's, whose gap is 0.11 eV with the supercell's settings. Unless it is said below, a deep level stays put while those edges move, so its depth changes by that edge's shift.", "The level (0/−1) is shallow: no deeper state of its hole was found by a search that began in PBEsol, and a hydrogen-like model with a calculated band mass of 0.28 free-electron masses binds it by roughly 0.018 eV.", "At a charge of −1, it has 4 Ge at 2.12 to 2.16 Å, where Ge had 4 Ge at 2.46 Å.", "These energies put the crystal 16 meV per atom above its competing phases of other formulas, which is within the functional's error, so it is taken as level with them, which narrows the chemical potentials' range or fixes them.", "The remaining notes are on the crystal's structure and ground state.", "Another structure of this formula, a measured one (COD 9011999) in space group Fd-3m, lies 15 meV per atom below the crystal.", "In r²SCAN, a gap as narrow as this crystal's is often half the real one, or less."]}, "run_times": {"this_property": ["Our DFT code, r²SCAN single point, 2 runs (4 atoms): 5 s (144 k-points) and 12 s (2,890 k-points) on 4 vCPUs (AMD EPYC).", "Our DFT code, HSE06 single point with band energies, 3 runs (4 atoms, 196 k-points): from 17 s (bands at 1 k-point) to 19 s (bands at 3 k-points) on 16 vCPUs (AMD EPYC), summing to 55 s.", "Our DFT code, r²SCAN single point with band energies (4 atoms, 320 k-points, bands at 4 k-points): 4 s on 4 vCPUs (AMD EPYC).", "Our DFT code, r²SCAN DFPT permittivity and Born charges with their ground state (4 atoms, 144 k-points): 2.2 min on 4 vCPUs (AMD EPYC).", "Our DFT code, r²SCAN DFPT Γ-point phonons with their ground state (4 atoms, 144 k-points): 3.0 min on 4 vCPUs (AMD EPYC).", "pydefect, finite-size charge corrections, 5 runs: 2 to 3 s each on 4 vCPUs (AMD EPYC), summing to 11 s.", "Its runs, timed or not, include those on the perfect crystal, and any on an element, but not those behind its hull of competing phases."]}}